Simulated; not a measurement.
{"formula": "ScP5", "space_group": "P2_1/m", "property": "lattice thermal conductivity", "of": {"temperature_K": 600}, "method": {"name": "the phonons' Boltzmann equation with three-phonon, four-phonon and isotope scattering, and wave-like tunnelling between branches, on forces from r²SCAN", "program": "The DFT code, phono3py 4.13 and FourPhonon 1.3, with our own scripts for the force constants", "known_error": "In our test of r²SCAN near 300 K on 44 crystals that are bonded in three dimensions, it lay typically 13% above single crystals' measured values and 50% above polycrystals', and one in ten was off by a factor of 2."}, "notes": ["The conductivity is a mean over directions, for the perfect lattice as it is at 0 K, whether or not that survives to this temperature.", "The force constants were fitted to the forces in 118 randomly displaced supercells, with Born charges found by perturbation theory with r²SCAN.", "The strongest bonds set the cubic forces' share, which says little of a loosely held atom.", "The carriers' medians are weighted by the heat that each mode carries, and that of the free path needn't be the product of the other two. These medians follow whichever modes still carry the heat, so more scattering can raise them.", "Branches are counted from the lowest at each wavevector.", "The phonons' mesh has 847 wavevectors, and a listed mode's share of the heat is that of all its equivalent wavevectors together. The modes nearest Γ also stand for the longer waves that the mesh misses, so their shares, and those of the lowest frequencies, depend on the mesh.", "Tunnelling between branches is in the conductivity, and is left out of the shares of the heat and of the medians.", "An element's sites are numbered in the order in which the structure lists them.", "Wavevectors q are in the reciprocal axes of the conventional cell."], "caution": "The crystal's structure or ground state is in some doubt; see the notes after the results.", "values": {"conductivity_W_per_m_K": 4.7, "conductivity_by_axis_W_per_m_K": {"a": 3.9, "b": 5.3, "c": 5.1}, "principal_conductivities_W_per_m_K": [3.7, 5.2, 5.3], "isotopically_pure_conductivity_W_per_m_K": 4.7, "conductivity_in_100_nm_grains_W_per_m_K": 3.7, "conductivity_by_axis_within_one_100_nm_grain_W_per_m_K": {"a": 2.8, "b": 4.2, "c": 4.1}, "frequency_below_which_heat_is_carried_in_100_nm_grains_cm-1": {"50%": 102, "90%": 201}, "percent_of_heat_by_the_lowest_three_branches_in_100_nm_grains": 62, "lattice_thermal_diffusivity_mm2_per_s": 2.2, "isochoric_heat_capacity_MJ_per_m3_K": 2.11, "heat_carriers": {"median_free_path_nm": 18, "median_speed_km_per_s": 3.6, "median_lifetime_ps": 5.0, "percent_of_heat_capacity_that_carries_half_the_heat": 1.7}, "frequency_below_which_heat_is_carried_cm-1": {"50%": 90, "90%": 185}, "percent_of_heat_by_frequency_cm-1": {"0 to 25": 4, "25 to 50": 18, "50 to 75": 17, "75 to 100": 19, "100 to 125": 18, "125 to 150": 9, "150 to 175": 5, "175 to 200": 4, "200 to 225": 3, "225 to 250": 2, "over 250": 3}, "percent_of_heat_by_branch": {"1": 23, "2": 25, "3": 22, "4": 6, "5": 6, "6": 2, "7 to 36": 16}, "modes_that_carry_the_most_heat": [{"branch": 3, "at": "q = (0, 1/7, 0)", "equivalent_wavevectors": 2, "frequency_cm-1": 40, "speed_km_per_s": 7.6, "lifetime_ps": 26, "percent_of_heat": 2.2}, {"branch": 2, "at": "q = (1/11, 1/7, 0)", "equivalent_wavevectors": 4, "frequency_cm-1": 37, "speed_km_per_s": 4.4, "lifetime_ps": 33, "percent_of_heat": 2.0}, {"branch": 3, "at": "q = (1/11, 0, 0)", "equivalent_wavevectors": 2, "frequency_cm-1": 42, "speed_km_per_s": 6.4, "lifetime_ps": 24, "percent_of_heat": 1.9}, {"branch": 2, "at": "q = (1/11, 0, −1/11)", "equivalent_wavevectors": 2, "frequency_cm-1": 34, "speed_km_per_s": 4.3, "lifetime_ps": 44, "percent_of_heat": 1.5}, {"branch": 3, "at": "q = (0, 1/7, 1/11)", "equivalent_wavevectors": 4, "frequency_cm-1": 55, "speed_km_per_s": 6.8, "lifetime_ps": 10, "percent_of_heat": 1.4}, {"branch": 1, "at": "q = (1/11, 1/7, −1/11)", "equivalent_wavevectors": 4, "frequency_cm-1": 40, "speed_km_per_s": 4.1, "lifetime_ps": 26, "percent_of_heat": 1.3}, {"branch": 3, "at": "q = (0, 0, 1/11)", "equivalent_wavevectors": 2, "frequency_cm-1": 44, "speed_km_per_s": 7.2, "lifetime_ps": 13, "percent_of_heat": 1.2}, {"branch": 1, "at": "q = (0, 1/7, 0)", "equivalent_wavevectors": 2, "frequency_cm-1": 20, "speed_km_per_s": 3.9, "lifetime_ps": 48, "percent_of_heat": 1.1}], "heat_capacity_weighted_anharmonic_linewidth_percent_of_frequency": 2.0, "cubic_forces_at_classical_thermal_displacements_percent_of_harmonic": 22, "four_phonon_percent_of_heat_carrying_phonons_scattering": 9, "tunnelling_percent_of_conductivity": 5}, "structure": {"cell": {"a": 4.824, "b": 9.172, "c": 5.213, "beta": 103.18}, "sites": [["Sc", "2e", -0.0054, 0.25, 0.3465], ["P", "2e", 0.2624, 0.25, 0.8835], ["P", "4f", 0.2778, 0.5273, 0.4045], ["P", "4f", 0.3825, 0.5949, 0.04]], "relaxed_in": "r²SCAN", "starting_structure": "a calculated one, made by putting other elements into a structure from the Materials Project or the Crystallography Open Database and relaxing it with the learned potential PET-OMat"}, "ground_state": {"method": "r²SCAN", "program": "dft", "energy_above_hull_meV_per_atom": 44, "magnetic_order": "none"}, "notes_on_the_results": {"notes": ["The direction of the lowest principal value lies 7° from the normal to b and c.", "The conductivity would be 10% higher without four-phonon scattering, and unchanged in the relaxation-time approximation.", "Our own correction for the longest sound waves, which phono3py's mesh samples poorly, gives 9% of the conductivity.", "The grains' walls are taken to scatter every phonon. The conductivity in grains includes 0.24 W/(m K) of tunnelling, which was calculated again with the walls' scattering added to the modes' widths. The values by axis within one grain include tunnelling.", "Tunnelling isn't calculated again for the mean values without four-phonon scattering and with one isotope of each element, but is held at 0.23 W/(m K).", "By the fitted force constants, the lowest optical mode at Γ is 119 cm⁻¹, moving the atoms mostly along c, with 100% of its kinetic energy on P (53% on P2 and 46% on P3); and the lowest mode of the waves that double the cell, at q = (0, 1/2, 0), is 69 cm⁻¹, with 79% of its kinetic energy on P (31% on P2 and 30% on P3) and 21% on Sc. A mode can be low because its atoms are heavy, so these shares needn't show which atom is held most loosely.", "A separate calculation of its harmonic spectrum, by frozen waves, found no imaginary mode at its own wavevectors.", "The remaining notes are on the crystal's structure and ground state.", "In r²SCAN, a gap as narrow as this crystal's is often half the real one, or less."]}, "run_times": {"this_property": ["Drawing of randomly displaced supercells: 1 s on 4 vCPUs (Intel Xeon).", "r²SCAN single point, 122 runs: from 7 s (48 atoms, 8 k-points) to 22 s (60 atoms, 18 k-points) on 16 vCPUs (AMD EPYC), summing to 20 min.", "r²SCAN DFPT permittivity and Born charges with their ground state (12 atoms, 100 k-points, further k-points of its own for the field's response): 70 s on 16 vCPUs (AMD EPYC).", "phono3py and FourPhonon, phonon Boltzmann transport with three-phonon scattering and randomly sampled four-phonon processes, after a fit of force constants to given forces (12 atoms, 847 three-phonon q-points): 7.0 min on 16 vCPUs (AMD EPYC).", "Together these used 7.6 vCPU-hours."]}}